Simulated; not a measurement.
{"formula": "Y3IrO6", "space_group": "R-3", "property": "point defect", "of": {"defect": "O vacancy", "site": ["O", "18f", 0.0366, 0.2094, 0.4017]}, "method": {"name": "DD-RSH-CAM supercell at one k-point, with the atoms held where r²SCAN left them after a search in PBEsol, and corrected for its size", "program": "VASP 6.6.1, with our DFT code for the band gap and the permittivities, and pydefect 0.10.1 for the correction", "known_error": "Seven anion vacancies' levels were 0.2 eV from measured ones on average."}, "notes": ["Charges from +2 to −2 were calculated, in a supercell of 60 atoms whose images lie 9.7 Å apart. There, at one mean-value k-point, away from Γ, VASP relaxed twelve defect structures with PBEsol, and then, with r²SCAN, the best at each charge that the defect held. A relaxation stops, often at its first step in the second functional, once it is predicted to gain under 4 meV more in the first or 8 meV in the second, and that gain is counted. One that runs out of steps may have up to 50 meV left. The size correction (after Kumagai and Oba) uses a static permittivity of 13.2 to 13.6 by axis. Of two sites it is on the one that is lowest at a charge of +2, by 0.03 eV in PBEsol. Its other charges were started only there, and on another site its levels may differ.", "Only the nearest neighbours are listed, so longer bonds may be left out.", "The remaining notes are on the crystal's structure and ground state.", "In our tests on compounds of Rh, Ir, Pd, Pt or Au with oxygen or a halogen, the gap in r²SCAN was typically 30 to 50% narrower than HSE06's, which may itself be too wide.", "With spin–orbit coupling a gap in r²SCAN is usually too narrow, so it needn't be nearer the real one than the gap without."], "caution": "Some of these results are doubtful; see the notes after them.", "values": {"host_band_gap_eV": 5.28, "stable_charges": null, "transition_levels": [{"charges": "+1/0", "above_valence_band_eV": 1.76, "below_conduction_band_eV": 3.52}, {"charges": "0/-2", "above_valence_band_eV": null, "below_conduction_band_eV": null}]}, "structure": {"cell": {"a": 9.669, "c": 9.996}, "sites": [["Y", "18f", 0.0464, 0.267, 0.1865], ["Ir", "3a", 0, 0, 0], ["Ir", "3b", 0, 0, 0.5], ["O", "18f", 0.0305, 0.197, 0.8939], ["O", "18f", 0.0366, 0.2094, 0.4017]], "relaxed_in": "r²SCAN", "starting_structure": "a calculated one from the Alexandria database"}, "ground_state": {"method": "r²SCAN", "program": "our DFT code", "energy_above_hull_meV_per_atom": 78, "magnetic_order": "none"}, "notes_on_the_results": {"notes": ["VASP then ran DD-RSH-CAM on four of the defect's structures and on the perfect cell, with the atoms held. Those are the states that were stable in r²SCAN or might become so, and the hybrid hasn't tested any other charge. The valence-band top is the perfect cell's highest level, moved by r²SCAN's step from its k-point to the true top, and the gap of 5.3 eV is DD-RSH-CAM's by our DFT code. These values leave out spin–orbit coupling, which narrows the ground state's gap by 0.21 eV. DD-RSH-CAM's share of exact exchange falls from 100% at short range to 22% at long range, which is the inverse of the crystal's electronic permittivity, and is half way between at 0.3 Å. Where a band edge is made of d levels whose shell isn't full, DD-RSH-CAM's gap can be far too wide: by 1 to 3 eV in the monoxides from MnO to NiO (Liu et al., 2020, J. Phys.: Condens. Matter 32, 015502). In our tests it is 0.7 eV too wide in TiO₂, whose shell is empty, and in LiCoO₂, whose cobalt has no moment, it is 6.5 eV where HSE06 gives 4.2.", "The study in r²SCAN has these doubts. At a charge of −2, but for the move of the conduction-band bottom to HSE06's, electrons are bound hardly more deeply than in the perfect crystal, if at all, and may lie on the host. So that charge isn't counted. Whether a charge more negative than 0 is stable isn't known, since that turns on an energy that this method can't give. The hybrid ran only on its structures, so a level beside a charge of −2 isn't settled here either.", "As the Fermi level rises through the gap, the defect's charge seems to go from +1 to 0, then −2. (+1/0) lies 1.76 eV above the valence-band top and 3.52 eV below the conduction-band bottom. (0/−2) isn't settled, and came out 2.94 eV above the valence-band top and 2.34 eV below the conduction-band bottom. It takes more than one electron at once (negative U), and there the charge −1 lies 0.38 eV higher.", "Counting from the valence-band top, the study from r²SCAN's energies, in HSE06's gap of 3.9 eV, has (+1/0) at 0.90 eV; (0/−2) at 2.03 eV. That puts (+1/0) 2.95 eV and (0/−2) 1.82 eV below HSE06's conduction-band bottom. Not all of that study's levels are settled.", "At a charge of +1, with one unpaired electron and 85% of the atoms' spin on one Ir, its nearest Ir (at first 2.11 Å away) moves about 0.3 Å inwards, and its 3 nearest Y (at first 2.21 to 2.33 Å away) move about 0.1 Å outwards. At a charge of 0, its nearest Ir (at first 2.11 Å away) moves about 0.45 Å inwards, and its 3 nearest Y (at first 2.21 to 2.33 Å away) move by up to 0.2 Å outwards and 0.1 Å inwards. At a charge of −2, one O atom nearby moves 1.6 Å, to lie between two empty sites, and then has 4 Y at 2.11 to 2.52 Å.", "At a charge of 0, DD-RSH-CAM leaves a force of 0.9 eV/Å, net of any in the perfect cell, on an atom, so that state might gain up to some tenths of an eV by relaxing."]}, "run_times": {"this_property": ["Our DFT code, r²SCAN DFPT permittivity and Born charges with their ground state (20 atoms, 54 k-points, further k-points of its own for the field's response): 19 s on 16 vCPUs (AMD EPYC).", "Our DFT code, RPA@r²SCAN dielectric matrix at one q-point with its ground state (20 atoms, 4 k-points, 1,125 empty bands, 150 eV screening cutoff): 30 s on 16 vCPUs (Intel Xeon).", "Our DFT code, DD-RSH-CAM single point (20 atoms, 54 k-points): 95 s on 16 vCPUs (Intel Xeon Platinum 8488C).", "Our DFT code, DD-RSH-CAM's screened stand-in single point with band energies (20 atoms, 54 k-points, bands at 1 k-point): 1.9 min on 16 vCPUs (AMD EPYC).", "Our DFT code, r²SCAN single point (20 atoms, 54 k-points): 11 s on 4 vCPUs (Intel Xeon 6975P-C).", "Our DFT code, HSE06 single point with band energies (20 atoms, 54 k-points, bands at 1 k-point): 72 s on 16 vCPUs (AMD EPYC).", "Our DFT code, r²SCAN single point with band energies (20 atoms, 81 k-points, bands at 4 k-points): 7 s on 4 vCPUs (AMD EPYC).", "Our DFT code, r²SCAN DFPT Γ-point phonons, permittivity and Born charges with their ground state (20 atoms, 54 k-points, further k-points of its own for the field's response): 2.7 min on 4 vCPUs (Intel Xeon 6975P-C).", "pydefect, finite-size charge corrections, 15 runs: 2 to 3 s each on 4 vCPUs (AMD EPYC), summing to 34 s.", "Its runs, timed or not, include those on the perfect crystal, and the semilocal search for the defect's structures."]}}